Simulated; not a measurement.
{"formula": "NaAgNpS3", "space_group": "P2_1/m", "property": "altermagnetism and spin splitting", "method": {"name": "r²SCAN", "program": "dft", "known_error": "Its classing of a given order agreed with a second analysis for all 137 antiferromagnets in our tests, so it is as sure as the calculated order and structure."}, "notes": ["These values belong to the calculated collinear order, which may well not be the real one, and another order would have others.", "The values leave out spin–orbit coupling.", "The remaining notes are on the crystal's structure and ground state.", "A partly filled 5f shell has several states in r²SCAN, and a calculation can end in one that is up to 0.1 eV per atom above the lowest, with another gap and another ranking of the magnetic orders.", "The moments on neptunium are the spins alone, without the orbital moment, which opposes the spin and is usually as large or larger. The real moments on neptunium, and their order, may be quite different, or they may vanish.", "r²SCAN puts the filled 5f levels of neptunium too high and the empty ones too low, so the real gap may be much wider than r²SCAN's.", "r²SCAN can choose the wrong magnetic order, or give one to a crystal that really has none."], "structure": {"cell": {"a": 7.177, "b": 4.075, "c": 10.018, "beta": 102.12}, "sites": [["Na", "2e", 0.1341, 0.25, 0.1688], ["Ag", "2e", 0.8576, 0.25, 0.4394], ["Np", "2e", 0.3675, 0.25, 0.8224], ["S", "2e", 0.0117, 0.25, 0.6911], ["S", "2e", 0.5171, 0.25, 0.3141], ["S", "2e", 0.7187, 0.25, 0.0073]], "relaxed_in": "r²SCAN", "starting_structure": "a calculated one from the Alexandria database"}, "values": {"is_altermagnet": false, "largest_spin_moment_within_a_sphere_μB": 2.91}, "ground_state": {"method": "r²SCAN", "program": "dft", "energy_above_hull_meV_per_atom": 20, "magnetic_order": "antiferromagnetic"}, "notes_on_the_results": {"notes": ["In the calculated order, spins are parallel out to 4.07 Å, and opposed in all of the Np–Np pairs at 4.19 Å. The real crystal's pattern can be another.", "It isn't an altermagnet, since a translation takes one spin's atoms to the other's, which makes the two spins' bands the same at every k-point. None of the orders that were searched is one."]}}